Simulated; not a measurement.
{"formula": "YScO2(O2)", "space_group": "Cm", "property": "electric field gradients and quadrupole couplings", "method": {"name": "r²SCAN", "program": "dft", "known_error": "In our tests on 74 crystals, 83 quadrupole couplings of various elements lay typically 10% from the measured ones, and within 25% four times in five, though small ones can be far off."}, "notes": ["The gradients are for atoms at rest. Vzz is the tensor's principal value of largest size. A coupling is the size of eQVzz/h, for the isotope's tabulated quadrupole moment Q (Stone, IAEA, INDC(NDS)-0833, 2021). A site's number counts its element's sites in the structure's order.", "The remaining notes are on the crystal's structure and ground state.", "The gap in r²SCAN is typically 20 to 30% too narrow, by our tests."], "structure": {"cell": {"a": 6.687, "b": 3.558, "c": 5.945, "beta": 96.06}, "sites": [["Y", "2a", 0, 0, 0], ["Sc", "2a", 0.3608, 0, 0.4551], ["O", "2a", 0.038, 0, 0.3874], ["O", "2a", 0.3278, 0, 0.0969], ["O", "2a", 0.5855, 0, 0.7637], ["O", "2a", 0.7762, 0, 0.6639]], "relaxed_in": "r²SCAN", "starting_structure": "a calculated one from the Alexandria database"}, "values": {"sites": {"Y": {"Vzz_1e21_V_per_m2": -1.35, "asymmetry": 0.03}, "Sc": {"Vzz_1e21_V_per_m2": -1.13, "asymmetry": 0.22, "Vzz_axis": "towards a neighbouring O", "isotope": "45Sc", "quadrupole_coupling_size_MHz": 6.0, "highest_NQR_line_MHz": 1.28}, "O1": {"Vzz_1e21_V_per_m2": -2.47, "asymmetry": 0.23, "isotope": "17O", "quadrupole_coupling_size_MHz": 1.53, "highest_NQR_line_MHz": 0.453}, "O2": {"Vzz_1e21_V_per_m2": 0.25, "asymmetry": 0.61, "isotope": "17O", "quadrupole_coupling_size_MHz": 0.155, "highest_NQR_line_MHz": 0.044}, "O3": {"Vzz_1e21_V_per_m2": 28.3, "asymmetry": 0.11, "isotope": "17O", "quadrupole_coupling_size_MHz": 17.5, "highest_NQR_line_MHz": 5.24}, "O4": {"Vzz_1e21_V_per_m2": 29.4, "asymmetry": 0.06, "isotope": "17O", "quadrupole_coupling_size_MHz": 18.2, "highest_NQR_line_MHz": 5.46}}}, "ground_state": {"method": "r²SCAN", "program": "dft", "energy_above_hull_meV_per_atom": 76, "magnetic_order": "none"}, "run_times": {"this_property": ["r²SCAN single point with electric field gradients (6 atoms, 605 k-points): 10 s on 4 vCPUs (AMD EPYC)."]}}